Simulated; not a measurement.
{"formula": "Y3RuPt2", "space_group": "P4/mmm", "property": "orbital make-up of the electronic states", "method": {"name": "r²SCAN, with Löwdin's projections of the states", "program": "our DFT code", "known_error": "In our tests on 61 crystals, our DFT code and VASP agreed within 0.05 eV on a centre and 1 point on a share nine times in ten, but another choice of orbitals often changes a share by 10 to 60% of itself, and typically moves a centre by 0.1 eV, or by 0.3 for an early metal's d and 0.7 for a metal's p."}, "notes": ["Our DFT code projects the states on free atoms' orbitals, made orthogonal by Löwdin's method, and our own script averages over energy, so counts and shares are approximate.", "A shell's centre is the mean energy of the middle 80% of its filled states, over all its element's atoms, and its marks are the means around their 10% and 90% points. Its count includes its share of the bonds, so a formally empty shell has one too.", "Energies are from the Fermi level, and states are counted down to −12 eV, or −17 for Y 4d. A shell may have gaps between its marks, so its centre is a mean and needn't be a level. Weight in a distant band can pull a mark far out, and the centre too.", "Densities of states are of both spins, and are converged to about 5%, except beside narrow peaks and in dips. Those at the Fermi level are averaged over about 0.1 eV, so beside a steep edge they take in its tail.", "The rest of the states lies in shells that aren't named, such as most elements' outer s, or in no orbital, as between the atoms. Most metals' empty p shells aren't projected on, so their neighbours' counts and shares take in part of that weight.", "The d shell of Y is wide enough to take in part of the neighbours' states, so its weight in the filled states and at the Fermi level can be too high.", "These states are calculated without spin–orbit coupling, which would split Pt 5d."], "values": {"filled_shells": {"Y 4d": {"electrons_per_atom": 2.0, "centre_eV": -2.68, "lower_mark_eV": -4.7, "upper_mark_eV": -0.6}, "Ru 4d": {"electrons_per_atom": 7.5, "centre_eV": -1.71, "lower_mark_eV": -2.9, "upper_mark_eV": -0.9}, "Pt 5d": {"electrons_per_atom": 9.0, "centre_eV": -3.5, "lower_mark_eV": -4.4, "upper_mark_eV": -2.2}}, "states_at_the_fermi_level_per_eV_per_atom": 0.41, "mean_states_per_eV_per_atom_in_ranges_from_the_fermi_level": {"−1.5 to 0 eV": 0.71, "−0.3 to 0 eV": 0.38, "0 to 0.3 eV": 0.44, "0 to 1.5 eV": 0.61}, "shares_at_the_fermi_level_percent": {"Y 4d": 46, "Pt 5d": 15, "Ru 4d": 14, "the rest": 25}, "states_at_the_fermi_level_per_eV_per_atom_of_its_element": {"Y 4d": 0.37, "Ru 4d": 0.34, "Pt 5d": 0.18}}, "structure": {"cell": {"a": 3.444, "c": 10.388}, "sites": [["Y", "1a", 0, 0, 0], ["Y", "2g", 0, 0, 0.3396], ["Ru", "1d", 0.5, 0.5, 0.5], ["Pt", "2h", 0.5, 0.5, 0.1677]], "relaxed_in": "r²SCAN", "starting_structure": "a calculated one from the Alexandria database"}, "ground_state": {"method": "r²SCAN", "program": "our DFT code", "energy_above_hull_meV_per_atom": 30, "magnetic_order": "none"}, "notes_on_the_results": {"notes": ["Within 1.5 eV of the Fermi level the density of states, per eV and atom and averaged over about 0.1 eV, is highest (1.41) at the lower end of that range. Within 1.5 eV of the Fermi level it is lowest (0.30) at −0.45 eV."]}, "run_times": {"this_property": ["Our DFT code, r²SCAN single point with density of states (6 atoms, 400 k-points, 2,527-point k-mesh for the density of states): 32 s on 4 vCPUs (AMD EPYC)."]}}